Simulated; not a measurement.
{"formula": "BaMgAsF", "space_group": "P4/nmm", "property": "point defect", "of": {"defect": "As vacancy"}, "method": {"name": "HSE06 supercell at one k-point, with the atoms held where r²SCAN left them after a search in PBEsol, and corrected for its size", "program": "VASP 6.6.1, with our DFT code for the band gap and the permittivities, and pydefect 0.10.1 for the correction", "known_error": "Seven anion vacancies' levels were 0.5 eV from measured ones on average."}, "notes": ["Charges from +3 to −1 were calculated, in a supercell of 48 atoms whose images lie 9.8 Å apart. There, at one mean-value k-point, away from Γ, VASP relaxed twelve defect structures with PBEsol, and then, with r²SCAN, the best at each charge that the defect held. A relaxation stops, often at its first step in the second functional, once it is predicted to gain under 4 meV more in the first or 8 meV in the second, and that gain is counted. One that runs out of steps may have up to 50 meV left. The size correction (after Kumagai and Oba) uses a static permittivity of 13.1 to 13.7 by axis.", "The remaining notes are on the crystal's structure and ground state.", "The gap in r²SCAN is typically 20 to 30% too narrow, by our tests."], "caution": "Some of these results are doubtful; see the notes after them.", "values": {"host_band_gap_eV": 2.2, "stable_charges": [3, 2, 1, 0], "further_charges_may_be_stable": true, "transition_levels": [{"charges": "+3/+2", "above_valence_band_eV": 0.02, "below_conduction_band_eV": 2.18}, {"charges": "+2/+1", "above_valence_band_eV": 0.52, "below_conduction_band_eV": 1.68}, {"charges": "+1/0", "above_valence_band_eV": 1.97, "below_conduction_band_eV": 0.23}]}, "structure": {"origin_choice": 2, "cell": {"a": 4.397, "c": 9.608}, "sites": [["Ba", "2c", 0.25, 0.25, 0.346], ["Mg", "2a", 0.75, 0.25, 0], ["As", "2c", 0.25, 0.25, 0.8401], ["F", "2b", 0.75, 0.25, 0.5]], "relaxed_in": "r²SCAN", "starting_structure": "a calculated one, made by putting other elements into a structure from the Materials Project or the Crystallography Open Database and relaxing it with the learned potential PET-OMat"}, "ground_state": {"method": "r²SCAN", "program": "our DFT code", "energy_above_hull_meV_per_atom": 0, "magnetic_order": "none"}, "notes_on_the_results": {"notes": ["VASP then ran HSE06 on five of the defect's structures and on the perfect cell, with the atoms held. Those are the states that were stable in r²SCAN or might become so, and the hybrid hasn't tested any other charge. The valence-band top is the perfect cell's highest level, moved by r²SCAN's step from its k-point to the true top, and the gap of 2.2 eV is HSE06's by our DFT code.", "As the Fermi level rises through the gap, the defect's charge goes from +3 to +2, then +1, then 0. (+3/+2) lies 0.02 eV above the valence-band top and 2.18 eV below the conduction-band bottom. (+2/+1) lies 0.52 eV above the valence-band top and 1.68 eV below the conduction-band bottom. (+1/0) lies 1.97 eV above the valence-band top and 0.23 eV below the conduction-band bottom. No negative state was found to be stable in the gap (though the crossing (0/−1) lies only 0.16 eV inside the conduction band).", "Counting from the valence-band top, the study from r²SCAN's energies, in the same gap, has (+2/+1) at 0.55 eV; (+1/0) at 1.94 eV.", "At a charge of +3, its 4 nearest Mg (at first 2.68 Å away) move about 0.3 Å outwards. At a charge of +2, with one unpaired electron and 67% of the atoms' spin on six As and two Mg, its 4 nearest Mg (at first 2.68 Å away) move about 0.15 Å outwards. At a charge of +1, its 4 nearest Mg (at first 2.68 Å away) move about 0.05 Å outwards. At a charge of 0, with one unpaired electron and 67% of the atoms' spin on two Mg, two Ba and two As, its 4 nearest Mg (at first 2.68 Å away) move about 0.05 Å inwards.", "That near the valence-band top, and at so high a charge, (+3/+2) may not lie in the gap at all, given the error of the correction for the cell's size.", "The study in r²SCAN has these doubts, which the hybrid hasn't tested. With the Fermi level at the valence-band top, F on As's site and a distant vacancy of F together cost 0.9 eV less, so there this vacancy may turn into such a pair."]}, "run_times": {"this_property": ["Our DFT code, r²SCAN single point (8 atoms, 64 k-points): 8 s on 4 vCPUs (AMD EPYC).", "Our DFT code, HSE06 single point (8 atoms, 64 k-points): 23 s on 16 vCPUs (AMD EPYC).", "Our DFT code, r²SCAN single point with band energies (8 atoms, 147 k-points, bands at 4 k-points): 8 s on 4 vCPUs (AMD EPYC).", "Our DFT code, r²SCAN DFPT Γ-point phonons, permittivity and Born charges with their ground state (8 atoms, 72 k-points, further k-points of its own for the field's response): 32 s on 16 vCPUs (AMD EPYC).", "pydefect, finite-size charge corrections, 17 runs: 2 to 3 s each on 4 vCPUs, summing to 38 s.", "Its runs, timed or not, include those on the perfect crystal, and the semilocal search for the defect's structures."]}}